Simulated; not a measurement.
{"formula": "LiBO2", "space_group": "P2_1/c", "property": "relaxed structure and ground state", "method": {"name": "SCAN", "program": "VASP 6.6.1", "in_general": "The crystal is relaxed with density functional theory in VASP, a plane-wave PAW code, using SCAN, a meta-GGA functional, with spin. DFT starts from a learned potential's guess (PET-MAD or PET-OMat) where that lies near the starting structure, and from the starting structure too where the guess goes far. A few collinear magnetic orders are tried wherever a moment survives, and the relaxation keeps the starting symmetry unless such an order lowers it. All this is at 0 K, for perfectly ordered crystals, without zero-point energy, spin–orbit coupling, a Hubbard U or long-range dispersion forces. VASP gives the energies, forces and stresses, and our own optimiser moves the atoms and the cell, with the stress corrected for the finite cutoff."}, "structure": {"cell": {"a": 5.82, "b": 4.343, "c": 6.374, "beta": 115.24}, "sites": [["Li", "4e", 0.0663, 0.2109, 0.1561], ["B", "4e", 0.3752, 0.6736, 0.2273], ["O", "4e", 0.1445, 0.7264, 0.6825], ["O", "4e", 0.4152, 0.1465, 0.7416]], "relaxed_in": "SCAN", "starting_structure": "a measured one from the Crystallography Open Database", "before_relaxation": {"space_group": "P2_1/c", "cell": {"a": 5.838, "b": 4.348, "c": 6.449, "beta": 115.12}, "sites": [["Li", "4e", 0.0678, 0.2131, 0.1563], ["B", "4e", 0.3767, 0.6735, 0.228], ["O", "4e", 0.1452, 0.7259, 0.6831], ["O", "4e", 0.4154, 0.145, 0.7408]]}}, "values": {"volume_Å3_per_atom": 9.11, "density_g_per_cm3": 2.27, "formation_energy_eV_per_atom": -2.578, "band_gap_eV": 6.24, "least_direct_gap_eV": 6.24, "magnetic_order": "none"}, "measured": ["Measured at an unlisted temperature: a = 5.838 Å, b = 4.348 Å, c = 6.449 Å and β = 115.12° (Zachariasen, Acta Crystallographica 17, 749, 1964; COD 2310701). The relaxed volume is 1.7% smaller. In the measured cell, the relaxed fractional coordinates put every atom within 0.02 Å of its measured place."], "notes_on_the_results": {"notes": ["Relaxed LiBO₂: space group P2_1/c, 16 atoms in the primitive cell, 9.11 Å³ per atom, 2.27 g/cm³", "Neighbours: Li has 5 O (4 at 1.93 to 1.98 and 1 at 2.48 Å). B has 3 O (1 at 1.32, 1 at 1.39 and 1 at 1.41 Å). O1 has 1 B at 1.32 Å and 4 Li (3 at 1.93 to 1.98 and 1 at 2.48 Å). O2 has 2 B at 1.39 and 1.41 Å (133° apart) and 1 Li at 1.96 Å. The shortest Li–Li distance is 2.57 Å and Li–B 2.60 Å.", "Formation energy: −2.578 eV per atom, from bcc Li (space group Im-3m), α-rhombohedral B (space group R-3m) and O₂ molecules.", "Magnetism: no moments survive from a start with parallel spins.", "Band gap (SCAN): 6.24 eV, direct, at Γ."]}, "run_times": {"this_calculation": ["VASP, SCAN single point, 2 runs (16 atoms): 4.4 min (36 k-points, spin-polarised, light settings) and 6.1 min (144 k-points) on 4 vCPUs (AMD EPYC).", "The learned potential PET-OMat, finite-difference Hessian to precondition DFT's relaxation (16 atoms): 9 s on 4 vCPUs (Intel Xeon).", "VASP, SCAN relaxation (16 atoms, 36 k-points, 3 steps): 1.9 min on 16 vCPUs (Intel Xeon).", "VASP, SCAN single point with band energies (16 atoms, 72 k-points, bands at 133 k-points): 3.1 min on 16 vCPUs (Intel Xeon).", "Together these used 2.0 vCPU-hours."]}}